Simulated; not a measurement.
{"material": "Al0.75Sc0.25N with Ti on 18.8% of the cation sites and compensating vacancies on 6.25% of the cation sites, stress-free", "wanted": "its permittivity, stiffness and piezoelectric constants", "series": ["Wurtzites with 9 Ti on cation sites and 3 cation vacancies, in a cell of 48 formula units, stress-free: the host changes", "Al0.75Sc0.25N with 9 X on cation sites and 3 cation vacancies, in a cell of 48 formula units, stress-free: the element X changes", "Al0.75Sc0.25N with 3n Ti on cation sites and n cation vacancies, in a cell of 48 formula units, stress-free: the number n changes"], "method": "Plane-wave PAW DFT in our DFT code, at 0 K, in a neutral periodic cell of 48 formula units, Al24Sc12Ti9N48, with a smooth cutoff centred at 570 eV (510 in HSE06). Structures were searched with the learned potential PET-MAD, and relaxed on the forces of r²SCAN+rVV10. The cations are in one fixed quasi-random arrangement. Vacancies and guest anions are on the lowest sites that a search of the stress-free phase found. The cell's a and c are relaxed, and it keeps its hexagonal shape. Values in r²SCAN, PBEsol, LDA and HSE06 are each relaxed again in that functional, on its own lattice. Gaps are between the last filled and the first empty level on four k-points that include Γ, after a search for lower electronic states. Optical permittivities and Born charges are by perturbation theory, on k-points that our DFT code refines. The ions' harmonic response, the stiffness and the Berry phases are by finite differences on the k-point (¼, ¼, ¼), and in HSE06 on those four points.", "definitions": "Permittivities are relative and at fixed strain, stiffnesses are at fixed field, and piezoelectric constants are the proper ones. All are those of one domain, with no part from moving walls, hopping defects or a change of phase. Axis 3 is c, from a cation to the anion that it bonds along c, and the tensors are averaged about it. d33f = e33/C33 and e31f = e31 − e33·C13/C33 are a clamped film's, kt² = e33²/(e33² + ε₀·ε33·C33), and the sound speed is the longitudinal one at open circuit. The effective polar frequency is that at which one vibration with all the Born charges' strength would give the ions' part of the permittivity. The shifts are means along axis 3, for a field or a strain along it, and linearity is tested only there. Coordinations are Hoppe's effective ones.", "known_errors": ["Mean errors of r²SCAN+rVV10 against measurements at room temperature, with marks that were set beforehand: undoped wurtzites' stiffness, 5% on 15 values (mark 10%); undoped wurtzites' piezoelectric constants, 17% on 6 values (mark 20%); undoped wurtzites' static permittivity, 8% on 5 values (mark 15%); AlScN's stiffness, 5% on 14 values (mark 10%) and 8% on 6 changes with doping (mark 50%); AlScN's piezoelectric constants e, 10% on 11 values (mark 20%) and 22% on 2 changes with doping (mark 50%); AlScN's piezoelectric constants d, 13% on 7 values (mark 30%); d33 in wurtzite alloys other than AlScN, 57% on 4 values (mark 30%), which misses; their gain in d33, 37% on 6 changes with doping (mark 50%); AlN alloys' coupling, 36% on 7 values (mark 30%) and 65% on 2 changes with doping (mark 50%), which misses; AlN alloys' sound speed, 6% on 5 values (mark 7%) and 20% on 3 changes with doping (mark 50%); AlN alloys' static permittivity, 19% on 8 values (mark 20%); wurtzites' optical permittivity, 12% on 11 values (mark 10%) and 37% on 5 changes with doping (mark 50%), which misses.", "For AlN and its alloys alone, the sizes were off by these amounts: static permittivity −35 to +15% (9 values); constants e −13 to +24% (14 values); constants d −22 to +28% (9 values); coupling −4 to +94% (7 values); stiffness −16 to +14% (19 values); optical permittivity −6 to −3% (3 values).", "Most alloys' measured values are films' or resonators', and laboratories differ by up to about half, so that error may not all be the method's. Strained films, GaN's piezoelectric constants and hosts other than AlN, GaN and ZnO weren't checked against measurements.", "Against denser k-meshes, in three alloys, the semilocal permittivities, stiffnesses and e33 moved by 0.2% at most, and the shears' e by under 2%.", "In 8 polar cells VASP, along our DFT code's patterns of shifts, differed on average by 12.6% in the ions' part of ε33, 1.2% in e33 and 0.3% in C33.", "In 12 nitride alloys, the standard deviation between two or three quasi-random arrangements was 0 to 8% in e33, 1 to 12% in d33f and 0 to 5% in ε33."], "phases": {"wurtzite": {"static_permittivity_33": {"r²SCAN+rVV10": 21.51, "r²SCAN": 21.39, "HSE06": 21.18}, "static_permittivity_11": {"r²SCAN+rVV10": 11.24, "r²SCAN": 11.25, "HSE06": 10.97}, "optical_permittivity_33": {"r²SCAN+rVV10": 6.14, "r²SCAN": 6.07, "HSE06": 5.66}, "optical_permittivity_11": {"r²SCAN+rVV10": 5.73, "r²SCAN": 5.69, "HSE06": 5.35}, "e33_C_per_m2": {"r²SCAN+rVV10": 3.55, "r²SCAN": 3.34, "HSE06": 3.56}, "e31_C_per_m2": {"r²SCAN+rVV10": -0.56, "r²SCAN": -0.45, "HSE06": -0.5}, "e15_C_per_m2": {"r²SCAN+rVV10": -0.11, "r²SCAN": -0.1, "HSE06": -0.09}, "d33_pm_per_V": {"r²SCAN+rVV10": 65.9, "r²SCAN": 58.6, "HSE06": 70.9}, "d31_pm_per_V": {"r²SCAN+rVV10": -21.1, "r²SCAN": -18.4, "HSE06": -22.2}, "d15_pm_per_V": {"r²SCAN+rVV10": -1.0, "r²SCAN": -1.0, "HSE06": -0.8}, "d33f_pm_per_V": {"r²SCAN+rVV10": 25.85, "r²SCAN": 24.57, "HSE06": 27.11}, "e31f_C_per_m2": {"r²SCAN+rVV10": -3.94, "r²SCAN": -3.54, "HSE06": -4.02}, "thickness_coupling_kt2_percent": {"r²SCAN+rVV10": 32.5, "r²SCAN": 30.3, "HSE06": 34.0}, "C33_GPa": {"r²SCAN+rVV10": 137, "r²SCAN": 136, "HSE06": 131}, "C11_GPa": {"r²SCAN+rVV10": 280, "r²SCAN": 277, "HSE06": 283}, "C12_GPa": {"r²SCAN+rVV10": 156, "r²SCAN": 149, "HSE06": 154}, "C13_GPa": {"r²SCAN+rVV10": 131, "r²SCAN": 126, "HSE06": 130}, "C44_GPa": {"r²SCAN+rVV10": 107, "r²SCAN": 104, "HSE06": 110}, "sound_speed_along_c_km_per_s": {"r²SCAN+rVV10": 7.61, "r²SCAN": 7.49, "HSE06": 7.53}, "gap_eV": {"r²SCAN+rVV10": 2.03, "r²SCAN": 2.07, "HSE06": 2.95}, "lattice_constants_A": {"r²SCAN+rVV10": [3.327, 4.713], "r²SCAN": [3.325, 4.754], "HSE06": [3.328, 4.71]}, "no_value": {"PBEsol": "It flattened into the non-polar layered structure. It ended with a mean buckling of 0.01 Å, 23 columns flat, and its atoms 0.13 Å rms sideways from their sites.", "LDA": "It flattened into the non-polar layered structure. It ended with a mean buckling of 0.01 Å, 24 columns flat, and its atoms 0.13 Å rms sideways from their sites."}, "what_explains_them_in_r²SCAN+rVV10": {"c_over_a": 1.416, "mean_u": 0.4313, "least_and_most_buckling_of_a_column_A": [-0.01, 0.48], "volume_per_cation_site_A3": 22.59, "density_g_per_cm3": 3.507, "by_element": {"Al": {"coordination": 4.0, "bond_A": 1.903, "bader_charge_e": 2.5, "born_charge_11_33_e": [2.74, 2.92], "shift_against_N_pm_per_MV_per_cm": 0.44, "shift_against_N_pm_per_percent_of_strain": 1.65}, "Ti": {"coordination": 4.1, "bond_A": 1.941, "bader_charge_e": 2.05, "born_charge_11_33_e": [3.85, 4.17], "shift_against_N_pm_per_MV_per_cm": 0.79, "shift_against_N_pm_per_percent_of_strain": 2.35}, "Sc": {"coordination": 4.3, "bond_A": 2.104, "bader_charge_e": 1.9, "born_charge_11_33_e": [3.15, 3.59], "shift_against_N_pm_per_MV_per_cm": 0.66, "shift_against_N_pm_per_percent_of_strain": 1.36}, "N": {"coordination": 3.6, "bond_A": 1.945, "bader_charge_e": -2.11, "born_charge_11_33_e": [-2.88, -3.14]}}, "largest_shear_stress_that_the_held_shape_leaves_GPa": 1.0, "vacancies'_and_guest_anions'_sites": [{"what": "cation vacancy", "bonded_sites": ["N", "N", "N", "N"], "nearest_dopant_A": 3.0, "nearest_vacancy_A": 4.5}, {"what": "cation vacancy", "bonded_sites": ["N", "N", "N", "N"], "nearest_dopant_A": 3.0, "nearest_vacancy_A": 3.3}, {"what": "cation vacancy", "bonded_sites": ["N", "N", "N", "N"], "nearest_dopant_A": 3.0, "nearest_vacancy_A": 3.3}], "effective_polar_frequency_11_33_per_cm": [595, 383], "ions'_part_of_the_permittivity_33": {"linear": 15.37, "between fields of ±1 MV/cm": 15.37}, "with_the_ions_clamped": {"e33_C_per_m2": -0.32, "C33_GPa": 346}, "ions'_part_of_e33_C_per_m2": {"linear": 3.86, "between strains of ±0.5%": 3.87}}}}, "changes": {"from": "AlN with Sc on 25% of the cation sites, stress-free", "the wurtzite phase's static permittivity along c": {"r²SCAN+rVV10": 9.54, "r²SCAN": 9.41, "HSE06": 9.32, "methods_agree_on_the_sign": "yes"}, "the wurtzite phase's e33, in C/m²": {"r²SCAN+rVV10": 1.3, "r²SCAN": 1.17, "HSE06": 1.29, "methods_agree_on_the_sign": "yes"}, "the wurtzite phase's d33 with its plane clamped, in pm/V": {"r²SCAN+rVV10": 16.79, "r²SCAN": 15.91, "HSE06": 17.91, "methods_agree_on_the_sign": "yes"}, "the wurtzite phase's thickness coupling kt², in %": {"r²SCAN+rVV10": 16.4, "r²SCAN": 15.3, "HSE06": 17.4, "methods_agree_on_the_sign": "yes"}, "the wurtzite phase's C33, in GPa": {"r²SCAN+rVV10": -111, "r²SCAN": -115, "HSE06": -115, "methods_agree_on_the_sign": "yes"}}, "r²SCAN+rVV10_structure_of_the_wurtzite_phase": {"cell_A": [[9.981, 0.0, 0.0], [0.0, 11.525, 0.0], [0.0, 0.0, 9.425]], "fractional_positions": {"Al": "0.9988 0.0036 0.0099; 0.1640 0.2493 0.0131; 0.9956 0.1619 0.2547; 0.1632 0.4095 0.2516; 0.9990 0.0010 0.5102; 0.9988 0.1641 0.7654; 0.9948 0.4930 0.0065; 0.1546 0.9189 0.2571; 0.0024 0.5024 0.5086; 0.1559 0.7521 0.5238; 0.1634 0.9243 0.7562; 0.3374 0.1725 0.2726; 0.5055 0.4061 0.2729; 0.3363 0.4964 0.0123; 0.4990 0.7503 0.0045; 0.5014 0.9204 0.2579; 0.5000 0.7551 0.5081; 0.4981 0.9140 0.7572; 0.8387 0.2472 0.0117; 0.6627 0.1655 0.2746; 0.8413 0.2439 0.5096; 0.8317 0.7506 0.0106; 0.8362 0.9231 0.2591; 0.8456 0.9164 0.7602", "Ti": "0.1513 0.2507 0.4950; 0.1658 0.4157 0.7550; 0.9992 0.6677 0.2274; 0.6729 0.9949 0.5035; 0.6769 0.1627 0.7431; 0.8461 0.4185 0.7274; 0.6666 0.5015 0.9771; 0.8429 0.7514 0.5031; 0.6789 0.6769 0.7374", "Sc": "0.1440 0.7478 0.9602; 0.3279 0.0064 0.9987; 0.5043 0.2571 0.9822; 0.3252 0.9909 0.4887; 0.3373 0.1716 0.7222; 0.5225 0.4159 0.6780; 0.3255 0.6748 0.2334; 0.3283 0.5038 0.4739; 0.3337 0.6645 0.7419; 0.6722 0.9946 0.0007; 0.8263 0.4121 0.2714; 0.6612 0.6621 0.2617", "N": "0.9964 0.0027 0.2088; 0.1638 0.2452 0.2168; 0.9937 0.1574 0.4549; 0.1496 0.4125 0.4521; 0.9990 0.0060 0.7096; 0.1451 0.2522 0.7007; 0.0012 0.1677 0.9653; 0.1659 0.4153 0.9650; 0.0068 0.4922 0.2095; 0.1495 0.7632 0.1983; 0.0078 0.6600 0.4516; 0.1425 0.9077 0.4579; 0.0094 0.4961 0.7122; 0.1687 0.7657 0.7245; 0.9756 0.6521 0.0050; 0.1521 0.9290 0.9557; 0.3300 0.0028 0.2331; 0.5027 0.2438 0.2178; 0.3101 0.1684 0.4744; 0.5043 0.4289 0.4653; 0.3353 0.9913 0.7162; 0.5220 0.2444 0.7412; 0.3193 0.1799 0.9502; 0.4997 0.4344 0.9499; 0.3318 0.4848 0.2181; 0.5004 0.7644 0.2059; 0.3290 0.6895 0.4704; 0.5097 0.9125 0.4585; 0.3249 0.4877 0.6998; 0.5093 0.7568 0.7096; 0.3382 0.6597 0.9762; 0.4978 0.9074 0.9560; 0.6673 0.0012 0.2261; 0.8294 0.2357 0.2138; 0.6896 0.1526 0.4761; 0.8535 0.4043 0.4914; 0.6707 0.9891 0.7165; 0.8433 0.2439 0.7107; 0.6885 0.1653 0.9489; 0.8407 0.4049 0.9556; 0.6554 0.4916 0.1904; 0.8349 0.7620 0.2197; 0.6723 0.6888 0.4810; 0.8422 0.9203 0.4604; 0.6914 0.5134 0.7451; 0.8342 0.7638 0.7021; 0.6670 0.6788 0.9600; 0.8504 0.9085 0.9595"}}, "run_times": ["one phase's search with PET-MAD, and its r²SCAN+rVV10 relaxations in our DFT code, 2 runs (93 atoms): 1,716 to 2,479 s each on 8 vCPUs (AMD EPYC).", "r²SCAN+rVV10 relaxations and responses to fields and strains, for 1 phase, in our DFT code (93 atoms): 785 s on 16 vCPUs (AMD EPYC).", "the phases relaxed again in r²SCAN, in our DFT code, with steps from PET-MAD (93 atoms): 106 s on 8 vCPUs (AMD EPYC).", "r²SCAN relaxations and responses to fields and strains, for 1 phase, in our DFT code (93 atoms): 594 s on 16 vCPUs (AMD EPYC).", "the phases relaxed again in PBEsol, in our DFT code, with steps from PET-MAD (93 atoms): 70 s on 8 vCPUs (AMD EPYC).", "the phases relaxed again in LDA, in our DFT code, with steps from PET-MAD (93 atoms): 112 s on 8 vCPUs (AMD EPYC).", "HSE06 relaxations and responses to fields and strains, for 1 phase, in our DFT code (93 atoms): 153 s on one H200."]}